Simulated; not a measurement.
{"formula": "ScAlN2", "space_group": "Pmc2_1", "property": "point defect", "of": {"defect": "O on N's site", "site": ["N", "2b", 0.5, 0.3594, 0.1015]}, "method": {"name": "r²SCAN supercell at one k-point, searched from several starting structures in PBEsol, relaxed in VASP, given its energies by single points in our DFT code, corrected for its size, and set against HSE06's band edges", "program": "VASP 6.6.1 for the supercells' structures, with our DFT code for their energies, our DFT code for the band edges and the permittivity, and pydefect 0.10.1 for the correction", "known_error": "Twenty donors' levels were 0.15 eV from measured ones on average, but the seven deeper than 0.1 eV were 0.4 off and the worst 1.4; formation energies were 0.5 eV off for Schottky and Frenkel pairs, nearly all in halides, and a like calculation of neutral oxygen vacancies was 0.8 eV off. All those tests but the oxygen vacancies' had VASP's energies for the supercells, and not our DFT code's. The cells weren't relaxed again in our DFT code, which would usually change the energies only slightly. A capture's relaxation and emission peak are more sensitive to that."}, "notes": ["Charges from +1 to −1 were calculated, in a supercell of 64 atoms whose images lie 9.9 Å apart. There, at one mean-value k-point, away from Γ, VASP relaxed nine defect structures with PBEsol, and then, with r²SCAN, the best at each charge that the defect held. A relaxation stops, often at its first step in the second functional, once it is predicted to gain under 4 meV more in the first or 8 meV in the second, and that gain is counted. One that runs out of steps may have up to 50 meV left. The size correction (after Kumagai and Oba) uses a static permittivity of 9.8 to 15.4 by axis. Of two sites it is on the one that is lowest at a charge of +1, by 0.23 eV in PBEsol. Its other charges were started only there, and on another site its levels may differ.", "The remaining notes are on the crystal's structure and ground state.", "The gap in r²SCAN is typically 20 to 30% too narrow, by our tests."], "caution": "Some of these results are doubtful; see the notes after them.", "structure": {"cell": {"a": 3.323, "b": 5.904, "c": 4.952}, "sites": [["Sc", "2a", 0, 0.1755, 0], ["Al", "2b", 0.5, 0.3403, 0.4814], ["N", "2a", 0, 0.1831, 0.5643], ["N", "2b", 0.5, 0.3594, 0.1015]], "relaxed_in": "r²SCAN", "starting_structure": "an ordered model of a disordered alloy, made by putting other elements into a structure from the Materials Project or the Crystallography Open Database and relaxing it with the learned potential PET-OMat"}, "values": {"host_band_gap_eV": 4.22, "stable_charges": [1, 0, -1], "transition_levels": [{"charges": "+1/0", "above_valence_band_eV": 3.53, "below_conduction_band_eV": 0.69, "kind": "electron localised at the defect"}, {"charges": "0/-1", "above_valence_band_eV": null, "below_conduction_band_eV": null}], "formation_energy_with_fermi_level_at_valence_band_top_eV": {"+1": -2.46, "0": 1.07, "-1": 5.19}, "formation_energy_with_fermi_level_in_mid_gap_eV": -0.35, "growth_for_these_energies": {"favours_the_defect": "most", "chemical_potentials_from_elements_at_0_K_eV": {"O": -4.83, "N": -1.96}, "in_equilibrium_with": ["the phases into which the crystal would decompose, in its place", "solid AlN from the Materials Project", "solid Sc₆ON₅ from Alexandria"]}, "unpaired_electrons": {"+1": 0, "0": 1, "-1": 0}, "capture_of_a_carrier": {"charge_before": 0, "captures": "hole", "zero_phonon_line_eV": 3.53, "relaxation_energy_eV": 0.7, "mean_phonon_energy_meV": 69, "huang_rhys_factor": 10.2, "classical_barrier_to_nonradiative_capture_eV": 2.86, "emission_peak_if_radiative_eV": 2.83, "emission_width_at_300_K_eV": 0.56}}, "ground_state": {"method": "r²SCAN", "program": "our DFT code", "energy_above_hull_meV_per_atom": 197, "magnetic_order": "none"}, "notes_on_the_results": {"notes": ["Aligned by the mean electrostatic potential, HSE06's valence-band top lies 0.62 eV below r²SCAN's, and its conduction-band bottom 0.20 eV above r²SCAN's, whose gap is 3.41 eV with the supercell's settings. Unless it is said below, a deep level stays put while those edges move, so its depth changes by that edge's shift.", "The formation energies and levels are from single points in our DFT code with r²SCAN, at the same k-point, on the structures that VASP relaxed: the perfect cell's and the defect's at charges of +1, 0 and −1, and also as the trapped electron distorts it. The elements' energies are our DFT code's too, as the chemical potentials are. The structures, the spins, the orbitals that decide which states count and the relaxation that follows a capture are VASP's. So are r²SCAN's own gap and band edges above.", "At the level (+1/0) the electron is localised on a pair of Sc that were 3.34 Å apart. Its energy is taken from the orbital that it fills, in the distorted cell with that orbital empty, since r²SCAN would spread it out, and moves with the conduction-band bottom from r²SCAN to HSE06. The level (0/−1) isn't settled, since if the localised electron comes out too deep, it comes out too near the conduction band. The crossing (+1/−1) doesn't depend on that, and lies 3.82 eV above the valence-band top.", "At a charge of +1, it has 2 Al at 1.89 Å and 2 Sc at 2.10 Å, where N had 2 Al at 1.88 Å and 2 Sc at 2.05 Å. At a charge of −1, it has 2 Al at 1.78 to 1.87 Å and 2 Sc at 2.16 Å, where N had 2 Al at 1.88 Å and 2 Sc at 2.05 Å, and lies 0.3 Å off the site. At a charge of 0 the defect has the localised electron. It is shared by two Sc, which close from 3.34 to 3.16 Å and hold 31% of its orbital each.", "These energies put the crystal 197 meV per atom above its competing phases of other formulas, so it is taken as level with them, which narrows the chemical potentials' range or fixes them.", "At a charge of 0 the defect can capture a hole from the valence-band top, which frees 3.53 eV. The atoms then move, by 1.5 amu^½ Å in mass-weighted distance, and give 0.70 eV to phonons, so the emission peaks at 2.83 eV. Of that relaxation, 0.22 eV is the correction for the cell's size, mostly for the ions' polarisation beyond it. The motion and its forces are only those within the cell. By the forces that set off that motion, the phonons' mean energy is 69 meV, and so the Huang–Rhys factor is 10. That makes the band 0.52 eV wide at half its height in the cold, and 0.56 eV at 300 K. The two states' parabolas cross 2.9 eV up, which is the classical barrier to capture without light. Any error in HSE06's gap passes into these energies. Stiff modes rule the phonons' mean energy, so the Huang–Rhys factor is a lower bound. In our tests in GaN, this method's emission peaks were 0.15 to 0.9 eV too low.", "Whether the perfect crystal traps an electron as deeply isn't known.", "These numbers aren't settled, and are only for information. Counted from the valence-band top, the runs put the level (0/−1) at 4.12 eV.", "N₂ and O₂ are taken as no richer than at 1000 K and 1 bar, and all else is at 0 K. With the Fermi level less than 2.46 eV above the valence-band top its energy is below zero, so it would form until it had pushed the Fermi level back. No growth is in equilibrium with so unstable a crystal. Its own atoms' chemical potentials are on average 0.20 eV higher than those that are used, and one element's may be several times that, which would shift the formation energies, but not the levels.", "The charge 0 is stable by only 0.29 eV, which is within this method's error, so it may not be stable at all. Only the nearest neighbours are listed, so longer bonds may be left out. HSE06 often makes so wide a gap too narrow, by a few tenths of an eV or, in the widest, by over 2 eV, so levels may lie further from one edge or both than is given, and one just inside the true gap may be missed. The edges' error also passes into the formation energies of charged states, and of those with a shallow or localised carrier.", "The remaining notes are on the crystal's structure and ground state.", "Another structure of this formula, one from the Materials Project in space group Pna2_1, lies 20 meV per atom below the crystal."]}, "run_times": {"this_property": ["Our DFT code, r²SCAN single point, 6 runs: from 6 s (8 atoms, 90 k-points) to 37 s (64 atoms, 1 k-point, spin-polarised) on 4 vCPUs (Intel Xeon), summing to 2.0 min.", "Our DFT code, HSE06 single point with band energies (8 atoms, 64 k-points, bands at 2 k-points): 16 s on 16 vCPUs (AMD EPYC).", "Our DFT code, r²SCAN single point with band energies, 2 runs (8 atoms, 250 k-points): 10 s (bands at 4 k-points) and 21 s (bands at 18 k-points) on 4 vCPUs (Intel Xeon).", "Our DFT code, r²SCAN DFPT Γ-point phonons, permittivity and Born charges with their ground state (8 atoms, 90 k-points, further k-points of its own for the field's response): 10 s on 16 vCPUs (AMD EPYC).", "pydefect, finite-size charge corrections, 13 runs: 2 to 3 s each on 4 vCPUs, summing to 29 s.", "Its runs, timed or not, include those on the perfect crystal, and any on an element, but not those behind its hull of competing phases."]}}